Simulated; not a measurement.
{"formula": "AgAlTe2", "space_group": "I-42d", "property": "core-level shift in X-ray photoemission", "of": {"line": "Al 2p", "reference": "aluminium, in space group 225"}, "method": {"name": "r²SCAN without spin–orbit coupling, with a core electron taken out of one atom in a supercell of 64 atoms, and the valence electrons relaxed (ΔSCF). Our own script subtracts the reference crystal's result", "program": "VASP 6.6.1, with our DFT code and pydefect 0.10.1 for a charged supercell's images", "known_error": "In our tests on 31 lines of mostly covalent crystals with a gap and no oxygen or halogen, it missed the measured shifts by 0.3 eV on average, usually too high, and by about 0.9 in diamond, AlN and ZnS, while in ionic oxides most shifts were about 1 eV too high."}, "notes": ["The hole leaves the supercell charged. The screening part includes a correction of +0.22 eV for its periodic images, with the electrons' permittivity of 7.5 to 7.7 that our DFT code gives in r²SCAN.", "Counted from the valence band's top, as the known error's measurements of such crystals are too, a shift tells as much of that top as of the atom's charge. Counted from the Fermi level, as most spectra are, the line would lie higher by up to that top's real distance from the conduction band. The top is r²SCAN's, whose error differs between kinds of state, so a small shift between two crystals with unlike tops may be the functional's.", "If the valence band's top is mainly of the p states of Te, spin–orbit coupling would raise it, and the shift with it, by tenths of an eV.", "A positive shift is a higher binding energy than the reference's. The initial-state part is from the level's depth in the ground state, and the screening part is positive where the hole is screened less well than in the reference. Satellites, vibrations and surfaces are left out.", "The level's depth is from the crystal's own cell, and the screening part from two runs of the supercell with the same settings, with the hole and without. There the hole's atom is a species of its own, and the others may have softer PAW files.", "The reference was calculated at its measured structure.", "The remaining notes are on the crystal's structure and ground state.", "r²SCAN+rVV10 puts Cu's and Ag's filled d levels too high, so such a compound's gap is typically 0.6 to 1.1 eV too narrow, and can close.", "With spin–orbit coupling a gap in r²SCAN+rVV10 is usually too narrow, so it needn't be nearer the real one than the gap without."], "structure": {"cell": {"a": 6.344, "c": 12.019}, "sites": [["Ag", "4a", 0, 0, 0], ["Al", "4b", 0, 0, 0.5], ["Te", "8d", 0.2706, 0.25, 0.125]], "relaxed_in": "r²SCAN+rVV10", "starting_structure": "a measured one from the Crystallography Open Database"}, "values": {"binding_energy_from_the_valence_band_top_eV": 73.51, "binding_energy_shift_eV": 0.81, "initial_state_part_eV": 0.26, "screening_part_eV": 0.55, "counted_from": "the valence band's top", "reference_counted_from": "the Fermi level"}, "ground_state": {"method": "r²SCAN+rVV10", "program": "our DFT code", "energy_above_hull_meV_per_atom": 0, "magnetic_order": "none"}, "run_times": {"this_property": ["Our DFT code, r²SCAN DFPT permittivity and Born charges with their ground state (8 atoms, 75 k-points, 6×6×6 k-mesh for the density and further k-points of its own for the field's response): 39 s on 16 vCPUs (Intel Xeon).", "pydefect, image-charge correction: 1 s on 4 vCPUs (AMD EPYC).", "Its runs, timed or not, include those on its reference."]}}